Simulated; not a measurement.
{"formula": "Ag2BeSiSe4", "space_group": "I-4", "property": "point defect", "of": {"defect": "Li on Be's site"}, "method": {"name": "r²SCAN supercell at one k-point, searched from several starting structures in PBEsol, corrected for its size, and set against HSE06's band edges", "program": "VASP 6.6.1, with our DFT code for the band edges and the permittivity, and pydefect 0.10.1 for the correction", "known_error": "Twenty-four acceptors' levels were 0.26 eV from measured ones on average, and mostly too deep; formation energies were 0.5 eV off for Schottky and Frenkel pairs, nearly all in halides, and a like calculation of neutral oxygen vacancies was 0.8 eV off."}, "notes": ["Charges from +1 to −1 were calculated, in a supercell of 48 atoms whose images lie 10.7 Å apart. There, at one mean-value k-point, away from Γ, VASP relaxed seven defect structures with PBEsol, and then, with r²SCAN, the best at each charge that the defect held. A relaxation stops, often at its first step in the second functional, once it is predicted to gain under 4 meV more in the first or 8 meV in the second, and that gain is counted. One that runs out of steps may have up to 50 meV left. The size correction (after Kumagai and Oba) uses a static permittivity of 8.9 to 9.6 by axis.", "The remaining notes are on the crystal's structure and ground state.", "r²SCAN puts Cu's and Ag's filled d levels too high, so such a compound's gap is typically 0.6 to 1.1 eV too narrow, and can close."], "caution": "Some of these results are doubtful; see the notes after them.", "values": {"host_band_gap_eV": 2.44, "stable_charges": [0, -1], "transition_levels": [{"charges": "0/-1", "above_valence_band_eV": 0.19, "below_conduction_band_eV": 2.25, "kind": "probably a shallow acceptor"}], "formation_energy_with_fermi_level_at_valence_band_top_eV": {"0": 0.9, "-1": 1.09}, "formation_energy_with_fermi_level_in_mid_gap_eV": -0.13, "growth_for_these_energies": {"favours_the_defect": "most", "chemical_potentials_from_elements_at_0_K_eV": {"Li": -2.29, "Be": -1.88}, "in_equilibrium_with": ["the phases into which the crystal would decompose, in its place", "elemental Se", "solid BeSe from the Materials Project", "solid SiSe₂ (structure by analogy)", "solid Li₂BeSiSe₄ from Alexandria"]}, "unpaired_electrons": {"0": 1, "-1": 0}}, "structure": {"cell": {"a": 5.907, "c": 10.243}, "sites": [["Ag", "2a", 0, 0, 0], ["Ag", "2c", 0, 0.5, 0.25], ["Be", "2b", 0, 0, 0.5], ["Si", "2d", 0, 0.5, 0.75], ["Se", "8g", 0.1946, 0.2484, 0.6219]], "relaxed_in": "r²SCAN", "starting_structure": "a calculated one from the Alexandria database"}, "ground_state": {"method": "r²SCAN", "program": "our DFT code", "energy_above_hull_meV_per_atom": 17, "magnetic_order": "none"}, "notes_on_the_results": {"notes": ["Aligned by the mean electrostatic potential, HSE06's valence-band top lies 0.39 eV below r²SCAN's, and its conduction-band bottom 0.17 eV above r²SCAN's, whose gap is 1.87 eV with the supercell's settings. Unless it is said below, a deep level stays put while those edges move, so its depth changes by that edge's shift.", "At a charge of 0 the hole has a wide orbital made of the band's own states, so that hole's energy is counted from the valence-band top, and moves with it from r²SCAN to HSE06.", "At a charge of −1, it has 4 Se at 2.43 Å, where Be had 4 Se at 2.24 Å. At a charge of 0, with one unpaired electron, it has 4 Se at 2.45 Å, where Be had 4 Se at 2.24 Å.", "These energies put the crystal 17 meV per atom above its competing phases of other formulas, which is within the functional's error, so it is taken as level with them, which narrows the chemical potentials' range or fixes them.", "The following capture's numbers are only for information, and aren't settled, since a carrier has a wide orbital, which so small a cell confines. At a charge of 0 the defect can capture an electron from the conduction-band bottom, which frees 2.25 eV. The atoms then move, by 1.6 amu^½ Å in mass-weighted distance, and give 0.10 eV to phonons, so the emission peaks at 2.15 eV. Of that relaxation, 0.06 eV is the correction for the cell's size, mostly for the ions' polarisation beyond it. The motion and its forces are only those within the cell. They relax too little within the cell for the phonons' energy to be told from noise, but by a classical estimate the band is 0.17 eV wide at half its height at 300 K. As it came, that energy is 29 meV, for a Huang–Rhys factor of 3.3, which is only for information. The two states' parabolas cross 12.1 eV up, which is the classical barrier to capture without light. Any error in HSE06's gap passes into these energies.", "With the Fermi level at the valence-band top, the formation energy is 1.03 eV at a charge of +1. By these runs that charge is never stable, and in a larger cell the defect may not keep it.", "With the Fermi level less than 1.35 eV below the conduction-band bottom its energy is below zero, so it would form until it had pushed the Fermi level back.", "The level (0/−1) is probably shallow, since nearly all of its depth is the correction for the cell's size. Only the nearest neighbours are listed, so longer bonds may be left out. HSE06 often makes so wide a gap too narrow, by a few tenths of an eV or, in the widest, by over 2 eV, so levels may lie further from one edge or both than is given, and one just inside the true gap may be missed. The edges' error also passes into the formation energies of charged states, and of those with a shallow or localised carrier."]}, "run_times": {"this_property": ["Our DFT code, r²SCAN single point (8 atoms, 4×4×4 k-mesh): 11 s on 4 vCPUs (AMD EPYC).", "Our DFT code, HSE06 single point with band energies (8 atoms, 4×4×4 k-mesh, bands at 2 k-points): 35 s on 16 vCPUs (AMD EPYC).", "Our DFT code, r²SCAN single point with band energies (8 atoms, 5×5×5 k-mesh, bands at 4 k-points): 9 s on 4 vCPUs (AMD EPYC).", "Our DFT code, r²SCAN DFPT Γ-point phonons, permittivity and Born charges with their ground state (8 atoms, 5×5×5 k-mesh, further k-points of its own for the field's response): 58 s on 16 vCPUs (AMD EPYC).", "pydefect, finite-size charge corrections, 9 runs: 2 to 3 s each on 4 vCPUs (AMD EPYC), summing to 19 s.", "Its runs, timed or not, include those on the perfect crystal, and any on an element, but not those behind its hull of competing phases."]}}